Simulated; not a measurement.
{"formula": "Ca2PdZn3", "space_group": "R-3m", "property": "optical response and colour of a metal", "method": {"name": "r²SCAN", "program": "dft", "known_error": "In our tests on 21 metals, its reflectance near 633 nm missed the measured one by 4 percentage points in the median, but by 19 to 28 in copper, TiN and AuAl₂, and in an earlier test by 38 in VN."}, "notes": ["The spectrum is that of independent particles, without local fields or spin–orbit coupling. The free electrons' damping isn't calculated, but taken as 0.1 eV. The transitions between bands are smeared by 0.1 eV, and their lifetimes, which would smooth peaks and dips, are left out.", "A reflectance is a flat surface's at normal incidence, and the colour is that of its mirror reflection in daylight. They and ε are means over polarisations. The film is free-standing and has that mean ε, and the sunlight is AM1.5G. The sphere is far smaller than the wavelength, and a value for a range is a mean over photon energy.", "The lowest plasmon is taken as the first energy at which ε₁ rises through zero with an ε₂ under 2, or under 5 if that zero is sharp. The strongest peak of energy loss can lie far higher. Over 8 eV ε₁ often grazes zero, so the plasmon can be many eV wide, and another zero could have counted. Its energy hasn't been tested against measurement."], "values": {"unscreened_plasma_energy_of_free_electrons_eV": 5.91, "least_unscreened_plasma_energy_over_polarisations_eV": 5.45, "polarisation_of_plasmon_and_onset": "across c", "lowest_plasmon_eV": 11.08, "interband_onset_eV": null, "reflectance_percent": {"450 nm": 62, "550 nm": 73, "633 nm": 74, "650 nm": 74}, "permittivity_at_633_nm": {"ε1": -14, "ε2": 11}, "interband_ε2": {"0.5 eV": 81, "0.75 eV": 51, "1 eV": 25, "1.25 eV": 16, "1.5 eV": 13, "2 eV": 9.9, "3 eV": 4.8, "5 eV": 5.1}, "plasmonic_quality_−ε1/ε2_at_633_nm": 1.3, "colour_CIELAB": {"L*": 88, "a*": -2, "b*": 8, "C*": 9}, "sunlight_absorbed_by_an_opaque_piece_percent": 25, "daylight_through_a_10_nm_film_percent": 39, "width_of_hyperbolic_range_eV": 0.0, "absorption_of_a_small_sphere_in_water_um2_per_um3": {"400 to 700 nm": 33, "700 to 1350 nm": 3.7}, "mean_interband_ε2_from_800_to_2500_nm": 33}, "structure": {"cell": {"a": 5.407, "c": 13.603}, "sites": [["Ca", "6c", 0, 0, 0.3741], ["Pd", "3a", 0, 0, 0], ["Zn", "9d", 0.5, 0, 0.5]], "relaxed_in": "r²SCAN", "starting_structure": "a calculated one from the Alexandria database"}, "ground_state": {"method": "r²SCAN", "program": "dft", "energy_above_hull_meV_per_atom": 36, "magnetic_order": "none"}, "notes_on_the_results": {"notes": ["The free electrons' plasma energy is 5.91 eV (6.1 across c and 5.4 along c). The plasmon is given for light polarised across c, where the crystal conducts best. That polarisation's ε₁ first rises through zero at 4.19 eV, but with an ε₂ of 3.8 that is too damped to count as a plasmon. With such a loss a zero counts only if its width is under a fifth of its energy, and this one's width is 1.73 eV. The lowest zero that is sharp, or has little loss, is the plasmon at 11.08 eV.", "Up to 8 eV, the mean ε₂ of the transitions between bands has a local peak of 5.6 at 4.8 eV. For light polarised across c, the ε₂ of the transitions between bands is already over 1 at 0.3 eV, the lowest energy that is looked at, so no onset is given. A clear window, in which it stays under 1 just above the plasmon, is looked for only where the plasmon lies under 5 eV.", "At 633 nm, depending on the polarisation, it reflects 76% across c and 71% along c, a contrast of 4 points by the unrounded values.", "Between 0.5 and 5 eV, a small sphere of it in water absorbs with its most prominent peak at 3.72 eV, where its cross-section for each volume is 84 μm² per μm³ and ε is −2.1 + 3.4i for the polarisation that absorbs most. The sphere's plasmon needs ε₁ near −3.5 and a small ε₂.", "From 4.77 eV to 5.65 eV, ε₁ is negative for one polarisation and positive for another, and that is the widest of several such stretches. But to count as hyperbolic it has to be larger in size than ε₂ in both, and no such range is 0.05 eV wide. Within that stretch it comes nearest at 5.36 eV, where ε is −1.4 + 5.4i across c and 1.4 + 5.2i along c.", "The remaining notes are on the crystal's structure and ground state.", "The crystal's relaxation began in space group C2/m with 6 atoms in the primitive cell, and ended within 0.03 Å of the higher symmetry of space group R-3m."]}, "run_times": {"this_property": ["r²SCAN single point with independent-particle optics (6 atoms, 8×8×8 k-mesh, 88 bands, k·p interpolation between the k-points): 55 s on 4 vCPUs (AMD EPYC)."]}}